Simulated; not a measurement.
{"formula": "C19H13N", "space_group": "C2/c", "property": "refractive index and optical absorption", "method": {"name": "r²SCAN+rVV10 by independent particles, moved to HSE06's gap, without excitons, local fields, phonons or spin–orbit coupling", "program": "dft", "known_error": "In our tests on three crystals of molecules or rare-gas atoms the refractive index was 6 to 9% too high, partly because their relaxed cells are denser than the measured ones."}, "notes": ["Local fields, which are strong in a molecule or a molecular ion, would lower the index most along its bonds, and can halve the birefringence.", "The onsets rest on HSE06's gap, which is too narrow in such crystals, and leave out excitons, which lower a real edge and so take back much of that error, or reverse it. In our two tests, that gap lay 0.3 and 0.4 eV above the measured edge of absorption.", "Coordinates of k are in the reciprocal axes of the conventional cell.", "The remaining notes are on the crystal's structure and ground state.", "In a crystal of molecules, the gap in r²SCAN+rVV10 was typically 35 to 45% narrower than by G₀W₀ in our tests."], "structure": {"cell": {"a": 5.991, "b": 20.713, "c": 9.946, "beta": 102.31}, "sites": [["C", "4e", 0, 0.0032, 0.25], ["C", "4e", 0, 0.7952, 0.25], ["C", "4e", 0, 0.9315, 0.25], ["C", "8f", 0.0697, 0.3273, 0.4711], ["C", "8f", 0.0715, 0.3957, 0.4704], ["C", "8f", 0.1114, 0.4296, 0.1009], ["C", "8f", 0.1156, 0.2946, 0.1012], ["C", "8f", 0.1372, 0.1055, 0.1865], ["C", "8f", 0.143, 0.0385, 0.1835], ["C", "8f", 0.1901, 0.1719, 0.8237], ["C", "8f", 0.1914, 0.1023, 0.8234], ["H", "4e", 0, 0.7427, 0.25], ["H", "8f", 0.1074, 0.4819, 0.1016], ["H", "8f", 0.1168, 0.2423, 0.1043], ["H", "8f", 0.2166, 0.3017, 0.5294], ["H", "8f", 0.2216, 0.4209, 0.526], ["H", "8f", 0.2483, 0.1332, 0.1346], ["H", "8f", 0.2576, 0.0139, 0.1297], ["N", "4e", 0, 0.1394, 0.25]], "relaxed_in": "r²SCAN+rVV10", "starting_structure": "a measured one from the Crystallography Open Database"}, "values": {"refractive_index_at_long_wavelengths": 1.99, "electronic_permittivity": 3.98, "refractive_index_at_589_nm": 2.15, "refractive_index_at_589_nm_by_polarisation": {"at 20° from c": 1.69, "along b": 2.26, "at 33° from a": 2.42}, "birefringence_at_long_wavelengths": 0.571, "birefringence_at_589_nm": 0.733, "abbe_number": null, "onset_of_direct_absorption_at_1_per_μm_eV": 2.63, "onset_above_band_gap_eV": 0.04, "onset_of_direct_absorption_at_10_per_μm_eV": 2.71, "direct_absorption_at_589_nm_per_μm": 0, "efficiency_of_an_ideal_solar_cell_0.5_μm_thick_by_direct_absorption_percent": 9.5}, "ground_state": {"method": "r²SCAN+rVV10", "program": "dft", "energy_above_hull_meV_per_atom": 174, "magnetic_order": "none"}, "notes_on_the_results": {"notes": ["Every transition is moved up by 0.58 eV, which makes the least direct gap 2.59 eV, as in HSE06. That is also its band gap.", "The transition across r²SCAN+rVV10's least direct gap, at a point near k = (0.48, 0, −0.32), is forbidden or nearly so: its Kane energy 2|p|²/m is under 0.01 eV. The first transition at that point whose mean Kane energy is 1 eV or more lies 1.37 eV higher.", "Some polarisation reaches 1 per μm at 2.62 eV, and at 3.98 eV all of them do, a spread of 1.36 eV. The first polarisation lies along b and the last at 17° from c, 90° apart. In between, the strongest absorption falls back to 0.45 per μm, at 3.38 eV.", "Up to 10 eV, the mean ε₂, smoothed by 0.1 eV, has peaks of 1.5 at 2.8 eV, 10 at 4.2 eV, 3.9 at 5.7 eV and 1.4 at 8.5 eV.", "The mean index rises by 0.2378 from 656 to 486 nm, for an Abbe number of 4.8, which doesn't count, since the crystal absorbs at or near those wavelengths.", "Sunlight (AM1.5G) offers 5.2 mA/cm² above the band gap of 2.59 eV, of which a film 500 nm thick on a mirror, with no reflection at its front, absorbs 4.5. With only the radiative loss of a perfect absorber with that gap, a film's efficiency would be 9.5%.", "The remaining notes are on the crystal's structure and ground state.", "Its volume ends 5% smaller than in the measured structure from which it began. The calculation leaves out thermal and zero-point expansion."]}, "run_times": {"this_property": ["HSE06 single point with band energies (66 atoms, 20 k-points, bands at 5 k-points): 56 s on 32 vCPUs (Intel Xeon).", "r²SCAN+rVV10 single point with independent-particle optics (66 atoms, 36 k-points, 246 bands, k·p interpolation between the k-points): 68 s on 16 vCPUs (Intel Xeon).", "r²SCAN+rVV10 single point with independent-particle optics (66 atoms, 36 k-points, 1 k-point for the optics, 84 empty bands): 42 s on 16 vCPUs (Intel Xeon).", "Together these used 59 vCPU-minutes."]}}